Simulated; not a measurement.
{"material": "amorphous Sb₅₃Te₂₈S₁₉", "nominal_atomic_percent": {"S": 19.0, "Sb": 53.0, "Te": 28.0}, "how_its_cells_were_made": "A learned potential (a NEP) cooled 6 melts of about 100 atoms (starting temperature 1200 K) at 0.7 to 2.1 K/ps, under 0.3 GPa, and another, PET-MAD, annealed them. VASP, in r²SCAN+rVV10 without spin, then relaxed each glass's atoms and volume at 0 K. The melts were cooled under a load, which was chosen to bring six trial glasses near their measured densities. So fast a quench leaves more disorder than a real glass has, and the composition may really crystallise or unmix.", "cell": "Number 3 of 6. One cell's values scatter about the glass's.", "atoms_in_the_cell": {"S": 19, "Sb": 52, "Te": 28}, "structure": {"method": "A learned potential's quench, last relaxed in r²SCAN+rVV10 by our DFT code.", "cubic_cell_side_angstrom": 14.698, "positions_angstrom": {"S": [[13.19, 12.19, 11.92], [2.84, 7.7, 0.22], [1.12, 11.66, 9.49], [9.45, 14.62, 4.21], [6.02, 9.01, 6.66], [12.11, 2.77, 3.08], [0.42, 4.26, 1.21], [13.81, 6.28, 8.9], [12.26, 3.57, 13.81], [0.6, 13.74, 6.5], [0.12, 13.56, 14.51], [9.4, 3.99, 10.83], [4.57, 13.91, 11.32], [11.59, 6.15, 1.94], [8.57, 2.51, 13.79], [7.78, 12.39, 10.56], [5.57, 0.94, 14.41], [11.63, 14.48, 6.72], [8.03, 9.85, 12.98]], "Sb": [[10.65, 8.73, 7.41], [13.05, 11.51, 5.53], [4.08, 6.35, 7.96], [7.12, 1.0, 12.48], [10.19, 4.31, 1.07], [5.29, 8.3, 0.73], [7.33, 12.87, 1.21], [9.34, 8.74, 0.07], [3.48, 14.25, 5.0], [10.65, 6.1, 11.31], [14.13, 1.23, 3.35], [13.5, 4.84, 3.05], [5.95, 5.47, 0.81], [0.13, 8.15, 6.79], [10.8, 1.75, 12.96], [12.85, 11.86, 14.34], [1.73, 13.88, 8.73], [1.82, 10.1, 12.99], [9.0, 10.32, 4.23], [7.24, 10.83, 8.66], [3.81, 10.17, 6.37], [5.03, 3.35, 5.99], [3.97, 9.05, 3.27], [6.22, 6.09, 9.98], [5.61, 3.68, 11.59], [11.44, 13.48, 8.98], [14.42, 6.58, 13.42], [7.54, 14.08, 5.62], [2.58, 6.3, 12.45], [0.13, 1.87, 0.6], [5.34, 7.63, 12.21], [2.34, 4.91, 9.7], [9.89, 6.2, 4.56], [13.17, 4.62, 11.71], [10.93, 0.02, 0.58], [11.38, 6.06, 8.25], [8.86, 3.08, 6.79], [0.93, 12.64, 11.87], [2.14, 6.96, 2.49], [5.59, 7.26, 4.84], [3.46, 14.59, 13.54], [13.75, 1.0, 6.89], [3.54, 2.36, 10.08], [1.46, 12.64, 1.7], [0.19, 4.33, 7.79], [2.44, 8.69, 8.57], [5.95, 12.08, 12.29], [8.5, 0.72, 2.07], [10.66, 2.85, 9.06], [3.89, 4.14, 13.84], [8.88, 8.64, 9.69], [9.92, 10.66, 11.53]], "Te": [[4.39, 12.93, 7.42], [0.13, 10.03, 0.6], [6.44, 2.17, 8.13], [9.26, 0.5, 9.69], [7.79, 7.98, 3.0], [11.71, 9.0, 13.17], [11.81, 9.46, 3.98], [13.81, 0.65, 9.71], [1.72, 2.15, 12.21], [9.77, 11.53, 1.8], [3.81, 11.85, 0.14], [4.65, 9.99, 10.81], [13.17, 13.33, 3.04], [4.05, 4.91, 2.87], [0.78, 10.23, 4.84], [9.18, 13.48, 13.42], [8.82, 6.03, 13.73], [2.59, 1.96, 6.28], [11.88, 4.44, 5.91], [6.21, 12.19, 3.89], [1.4, 5.62, 5.62], [2.54, 0.84, 1.77], [5.66, 1.24, 4.1], [12.92, 10.1, 8.37], [14.53, 8.57, 11.41], [8.41, 4.16, 3.34], [9.37, 12.04, 7.1], [8.29, 5.86, 6.99]]}}, "density": {"method": "The volume that VASP's r²SCAN+rVV10 gave after the learned potential's quench.", "known_error": "It was about 4% under the measured density in 32 chalcogenide glasses and films.", "g_per_cm3": 5.5}, "thermal_conductivity": {"method": "Calculated by the harmonic theory of Allen and Feldman, in r²SCAN+rVV10 without spin, by our plane-wave PAW DFT code. That relaxed the cell's atoms again at its volume, to 0.003 eV/Å, and found its force constants by perturbation theory, at 300 eV and Γ. They were interpolated to 4×4×4 wavevectors. The long-ranged forces of the Born charges are left out in this cell, where the filled and empty levels at that k-point, which may be a defect's, lie within 0.5 eV, and the levels there are smeared by 0.05 eV. A mode's diffusivity sums its couplings to the others by the heat flux, and we gave that sum's delta function a Gaussian's standard deviation of 0.33 meV, which is four spacings of the lower half of the modes. The modes have Bose–Einstein statistics, and the structure is frozen at every temperature. Anharmonicity, the long free paths of sound waves, any electrons' heat and a film's interfaces are left out.", "known_error": "It usually reads low, and it failed its check on changes. For about 35 chalcogenide glasses and films at room temperature, it gave a median of about 0.75 of the measured value, and 0.6 to 1.15 for eight in ten. Most bulk selenides read about 0.7, as did Ge₂Sb₂Te₅, the best-measured film, while one laboratory's films and two Te-rich glasses mostly read high. It followed the changes among bulk Ge–Ga–Se glasses, but among like tellurides it did worse than assuming none. Other temperatures are unchecked, and many such glasses soften or crystallise below 600 K.", "at_300_k_w_per_m_k": 0.153, "along_x_y_and_z_at_300_k_w_per_m_k": [0.158, 0.14, 0.16], "by_temperature_w_per_m_k": {"100 K": 0.142, "150 K": 0.148, "200 K": 0.151, "250 K": 0.152, "300 K": 0.153, "400 K": 0.153, "500 K": 0.154, "600 K": 0.154}}, "notes_on_the_results": {"remarks": ["2 of the 6 melts showed Bragg peaks at first, and ended amorphous only when cooled again, faster."]}, "run_times": ["r²SCAN+rVV10 relaxation, perturbation theory and Allen–Feldman sums in our DFT code (99 atoms): 889 s on 16 vCPUs (AMD EPYC)."]}